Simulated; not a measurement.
{"formula": "CuCrF5", "space_group": "C2/c", "property": "electronic permittivity and Born charges", "method": {"name": "HSE06 perturbation theory, with the ions held, on the structure from r²SCAN+U (U = 1 eV on Cr), in its magnetic order", "program": "dft", "known_error": "In our tests of HSE06 on 15 magnetic insulators, beside four in which it gave no value or didn't finish, the electronic permittivity was typically 6% from the measured one, and no crystal's mean error was much over 10%, except in two compounds of Eu, whose values were 20 and 51% too high."}, "notes": ["The indices and the reflectance, at normal incidence, hold well below the gap and above the vibrations, and the polarisability is by Clausius and Mossotti's relation. A single permittivity is a mean over directions, and the single index and the reflectance follow from the mean electronic permittivity. The principal indices are listed lowest first, and the birefringence is their spread.", "Tensors have x along a and y in the plane of a and b, and a Born tensor is that of the atom at its site's listed position, with a row for each direction of the field. An element's sites are numbered in the structure's order.", "The structure's stability wasn't tested in HSE06.", "The remaining notes are on the crystal's structure and ground state.", "r²SCAN+U can choose the wrong magnetic order, or give one to a crystal that really has none."], "caution": "Some of these results are doubtful; see the notes after them.", "structure": {"cell": {"a": 8.289, "b": 6.191, "c": 7.346, "beta": 116.18}, "sites": [["Cu", "4e", 0, 0.4733, 0.25], ["Cr", "4a", 0, 0, 0], ["F", "4e", 0, 0.0939, 0.25], ["F", "8f", 0.0253, 0.2983, 0.9654], ["F", "8f", 0.253, 0.0445, 0.6377]], "relaxed_in": "r²SCAN+U (U = 1 eV on Cr)", "starting_structure": "a calculated one from the Open Quantum Materials Database"}, "values": {"electronic_permittivity": 2.48, "refractive_index": 1.57, "principal_refractive_indices": [1.546, 1.587, 1.591], "birefringence": 0.044, "reflectance_below_the_gap": 0.05, "electronic_polarisability_Å3_per_formula_unit": 6.67, "electronic_permittivity_tensor": [[2.5, 0, 0.06], [0, 2.52, 0], [0.06, 0, 2.42]], "born_charges_e": [{"site": "Cu", "mean": 2.43, "tensor": [[2.62, 0, 0.15], [0, 2.35, 0], [0.21, 0, 2.31]]}, {"site": "Cr", "mean": 3.38, "tensor": [[3.45, -0.25, 0.18], [-0.02, 3.4, 0.13], [0.11, 0.06, 3.31]]}, {"site": "F1", "mean": -1.18, "tensor": [[-0.82, 0, 0.65], [0, -0.88, 0], [0.66, 0, -1.84]]}, {"site": "F2", "mean": -1.18, "tensor": [[-0.69, -0.21, 0.2], [-0.14, -1.86, 0.18], [0.2, 0.31, -0.98]]}, {"site": "F3", "mean": -1.14, "tensor": [[-1.93, -0.12, -0.69], [-0.05, -0.58, -0.03], [-0.69, -0.06, -0.91]]}]}, "ground_state": {"method": "r²SCAN+U", "program": "dft", "energy_above_hull_meV_per_atom": 58, "magnetic_order": "antiferromagnetic"}, "notes_on_the_results": {"notes": ["Where the gap without exact exchange is narrow or closed, as it is here, HSE06's electronic permittivity can be far off.", "The remaining notes are on the crystal's structure and ground state.", "The crystal has moments on Cu, which has no U, and in our tests on such compounds the gap in r²SCAN+U was typically a third of HSE06's."]}, "run_times": {"this_property": ["HSE06 single point (28 atoms, 30 k-points, spin-polarised): 53 s on 16 vCPUs (AMD EPYC).", "HSE06 DFPT permittivity and Born charges with their ground state (28 atoms, 30 k-points, further k-points of its own for the field's response, spin-polarised): 15 min on 32 vCPUs (Intel Xeon).", "Together these used 8.1 vCPU-hours."]}}